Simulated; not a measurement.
{"formula": "KBeP", "space_group": "Pnma", "property": "band gap under pressure", "method": {"name": "r²SCAN, from cells of slightly less and more volume with the shape and atoms relaxed, at 0 K", "program": "dft", "known_error": "In our tests of r²SCAN on nine mostly stiff crystals without moments, the gap's dE/d ln V was on average 1.0 eV from the measured one and its dE/dP 7 meV per GPa, though a soft crystal's error per GPa can be many times that."}, "notes": ["The remaining notes are on the crystal's structure and ground state.", "The gap in r²SCAN is typically 20 to 30% too narrow, by our tests."], "caution": "Some of these results are doubtful; see the notes after them.", "values": {"gap_slope_with_pressure_meV_per_GPa": -36.1, "gap_slope_with_log_volume_eV": 0.98, "least_direct_gap_slope_with_log_volume_eV": -3.07, "hydrostatic_bulk_modulus_GPa": 27.2}, "structure": {"cell": {"a": 6.022, "b": 3.714, "c": 12.156}, "sites": [["K", "4c", 0.0941, 0.25, 0.161], ["Be", "4c", 0.066, 0.25, 0.4651], ["P", "4c", 0.3557, 0.25, 0.892]], "relaxed_in": "r²SCAN", "starting_structure": "a calculated one from the Open Quantum Materials Database"}, "ground_state": {"method": "r²SCAN", "program": "dft", "energy_above_hull_meV_per_atom": 0, "band_gap_eV": 2.38, "magnetic_order": "none"}, "notes_on_the_results": {"notes": ["With 2% less and more volume (steps of 0.02 in ln V), and the shape and atoms relaxed, the pressure changes by +0.57 and −0.52 GPa, which is a bulk modulus of 27.2 GPa. Each 1% of volume changes a by 0.60%, b by 0.17% and c by 0.23%.", "The r²SCAN gap changes by −21 meV when squeezed and by +18 meV when stretched, so dE/d ln V is 0.98 eV and dE/dP is −36.1 meV per GPa.", "The least direct gap changes by +61 meV when squeezed and by −62 meV when stretched, so its dE/d ln V is −3.07 eV and its dE/dP is 113.0 meV per GPa.", "A slope of under 1 eV in the volume is within the method's error, so even its sign is unsure."]}, "run_times": {"this_property": ["r²SCAN relaxation in a fixed cell, 8 runs (12 atoms, 162 k-points): from 7 s (2 steps) to 16 s (4 steps) on 16 vCPUs (Intel Xeon), summing to 94 s.", "r²SCAN single point with band energies, 3 runs (12 atoms, 32 k-points, bands at 24 k-points): 12 to 16 s each on 4 vCPUs (Intel Xeon), summing to 44 s.", "Together these used 28 vCPU-minutes."]}}